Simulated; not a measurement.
{"material": "amorphous SiO₂/largely crystalline HfO₂ with an oxide layer of 75% Ti and 25% V", "family": "dipole layers between amorphous silica and largely crystalline hafnia", "design": {"dopant": "V", "codopant": "Ti", "share": 75}, "added_cations_1e14_per_cm2": {"Ti": 5.44, "V": 1.81}, "method": "Learned potentials made this structure. NEP89 quenched the two films, and PET-MAD relaxed them, and then, with every mass set to 25 u, melted the middle of the stack at 5000 K, held it at 3200 K for 4.5 ps, cooled it to 1400 K in 9 ps and then to 100 K, and relaxed it. r²SCAN at 500 eV (PAW, Γ point, dipole correction) then relaxed it for up to 12 steps, towards 0.12 eV/Å. Atoms tagged 0 stayed where the potentials put them, and those tagged 2 moved as one body. The undoped stacks' and crystalline oxides' values were calculated beforehand in the DFT code, with the same PAW files. A threshold shift is the vacuum step of a blank, which is the same stack with a layer of HfO₂, less this stack's.", "check_against_measurements": "This method missed its check: for six elements, differences between mean shifts were 0.32 V off, where 0.25 was allowed and predicting no change gives 0.44. That supports a large change's direction, and not its size. The other quantities are unchecked. Measured with Ti alone, in other stacks: about +0.25 V for 1 nm of its oxide (Maeng et al., Applied Physics Letters 96, 082905, 2010). No measured shift was compared for V.", "limits": "There is no silicon channel, gate metal or fixed charge, and the layer was put at the interface by hand. The potentials have no explicit long-range electrostatics. PET-MAD's energies favour large dipoles more than r²SCAN's do, so it probably exaggerates differences between layers. The slab's free faces can set its gap. The melt's height is fixed by an assumed volume for each oxide, which the added thickness mostly repeats.", "note": "This is one small glass. Its step scatters from glass to glass by 0.6 to 1.2 V, depending on the layer, so only the mean of many is a prediction. A state's shares are as the DFT code divides it among the atoms, and another division would give other shares.", "zero_of_the_shifts": "The blank only adds HfO₂ to HfO₂, which should shift nothing, yet its vacuum step lies 0.26 ± 0.05 V from that of the stack with no layer, for an unknown cause. So the zero of these shifts is unsure by about that much, and those from the blank were mostly more negative than the measured ones. This layer's mean shift is negative from the blank and positive from the stack with no layer, so the calculation doesn't show which way it moves a threshold.", "threshold_shift_of_all_cells_V": {"mean": -0.18, "standard_error": 0.066, "cells": 126, "mean_from_the_stack_with_no_layer": 0.095}, "r2SCAN": {"vacuum_step_hafnia_less_silica_eV": -0.514, "slab_gap_eV": 1.881, "highest_filled_state_shares": {"O": 0.96, "Si": 0.0, "Hf": 0.04, "Ti": 0.0, "V": 0.0}, "lowest_empty_state_shares": {"O": 0.24, "Si": 0.0, "Hf": 0.01, "Ti": 0.1, "V": 0.64}, "threshold_shift_V": -0.874, "largest_force_left_eV_per_angstrom": 0.093, "dopants": {"Ti": {"effective_coordination_number": 4.0, "oxygen_bond_angstrom": 1.856, "share_of_its_oxygens_on_Si": 0.44, "share_of_its_oxygens_on_Hf": 0.4}, "V": {"effective_coordination_number": 4.04, "oxygen_bond_angstrom": 1.749, "share_of_its_oxygens_on_Si": 0.0, "share_of_its_oxygens_on_Hf": 0.38}}, "Si_O_Si_bridges": 40, "oxygens_on_one_Si": 16, "O_O_bonds": 0}, "structure_from_the_learned_potentials": {"cell_angstrom": [10.5, 10.5, 29.0], "elements": "O O O Si O O Si Si O O O O O O Si O O Si Si O O O Si O O Si Si Si Si O O O Si Si O O O O O O O O O Si O Si O O O O O O Si Si Si O Si O Si O Si O O Si O Si Si O O O O O O O Hf O O O Hf O O O Hf O O O O Hf Hf Hf O Hf Hf Hf O Hf Hf O Hf O Hf Hf O O O Hf Hf O O O O O Hf O O O Hf O O O Hf Hf O Hf O Hf Hf O O O O O O O O O Hf O O O O O O O O Ti O V O O Ti O O O O O O O O Ti O Ti Ti O Ti O O O V", "tags": "0010101110110011100001100000111101010111100011001100110001111111000011002121222112111212221121211121112122122111121222122221211111122211222212121111111111111111111111111", "positions_angstrom": [[1.993, 1.491, 8.793], [4.124, 2.274, 7.396], [2.879, 10.125, 12.759], [9.264, 4.665, 5.872], [9.069, 9.564, 10.454], [5.684, 2.677, 5.365], [4.543, 9.693, 9.428], [2.574, 3.347, 11.082], [5.578, 0.08, 10.306], [8.797, 4.752, 7.427], [6.229, 7.816, 11.676], [0.478, 5.954, 9.847], [2.145, 7.383, 7.856], [10.11, 0.345, 8.549], [6.103, 4.396, 10.777], [9.052, 7.063, 11.554], [3.378, 3.54, 9.67], [0.971, 0.713, 7.786], [4.201, 2.12, 5.79], [4.209, 0.537, 5.428], [8.827, 8.846, 5.882], [3.113, 4.512, 12.03], [8.64, 0.027, 9.144], [0.707, 1.694, 6.503], [6.186, 9.282, 5.861], [2.077, 8.446, 6.624], [9.853, 7.606, 6.192], [4.667, 9.713, 6.249], [10.371, 8.878, 13.915], [3.588, 7.19, 12.042], [5.81, 2.77, 10.689], [6.914, 4.656, 9.372], [0.854, 7.152, 8.821], [9.873, 3.242, 10.865], [7.365, 2.613, 7.496], [0.984, 6.173, 12.425], [4.688, 10.034, 7.838], [3.149, 10.098, 10.111], [2.283, 6.879, 14.866], [0.893, 8.429, 9.835], [2.991, 1.879, 11.615], [10.065, 7.369, 7.818], [2.804, 2.816, 5.218], [7.881, 3.848, 8.413], [6.946, 1.019, 12.37], [6.484, 1.301, 10.813], [1.689, 9.894, 7.228], [1.978, 3.761, 7.494], [6.709, 4.574, 12.269], [5.062, 5.626, 10.601], [3.549, 8.567, 5.948], [7.71, 10.076, 7.885], [2.502, 0.371, 11.363], [10.283, 5.992, 11.362], [2.926, 2.761, 8.363], [8.186, 3.61, 5.199], [1.425, 3.113, 6.109], [4.694, 8.1, 9.685], [6.576, 9.959, 17.225], [0.901, 0.276, 11.073], [4.844, 7.172, 11.019], [1.993, 4.168, 14.144], [0.371, 8.711, 12.387], [0.159, 9.349, 10.908], [9.304, 6.249, 5.455], [7.235, 2.443, 5.873], [7.643, 9.903, 6.274], [7.726, 0.898, 5.583], [9.101, 3.262, 9.44], [0.987, 3.276, 10.753], [0.268, 4.088, 5.539], [0.856, 7.983, 5.64], [8.32, 4.845, 23.748], [6.205, 0.757, 16.358], [1.776, 3.092, 23.372], [0.405, 5.832, 16.802], [8.318, 1.346, 23.744], [0.304, 10.093, 21.987], [9.691, 8.342, 22.274], [4.309, 1.349, 20.173], [9.991, 0.912, 17.02], [0.302, 3.094, 21.985], [3.516, 10.211, 19.257], [0.132, 3.334, 15.875], [9.622, 8.424, 19.988], [3.027, 10.1, 21.789], [10.013, 8.369, 17.168], [1.777, 10.093, 23.375], [1.777, 6.592, 23.368], [7.027, 6.592, 23.376], [4.551, 4.909, 20.15], [8.72, 3.088, 19.532], [4.443, 8.345, 22.271], [10.179, 9.99, 18.656], [3.071, 8.345, 23.741], [3.988, 7.405, 15.824], [8.384, 6.842, 19.742], [3.922, 8.276, 19.924], [7.023, 3.092, 23.373], [8.912, 9.685, 13.534], [7.221, 10.146, 19.966], [6.352, 5.154, 14.139], [0.628, 1.344, 23.801], [7.668, 5.465, 15.659], [3.071, 4.842, 23.739], [9.69, 1.343, 22.273], [4.61, 1.973, 16.444], [5.88, 8.347, 23.801], [5.553, 3.092, 21.983], [7.883, 6.433, 17.849], [5.085, 3.328, 17.858], [2.135, 5.241, 18.807], [6.552, 4.748, 17.288], [3.029, 6.594, 21.785], [4.704, 6.182, 14.351], [5.555, 6.595, 21.986], [4.438, 1.342, 22.273], [0.63, 4.846, 23.799], [5.797, 3.781, 15.487], [8.278, 10.093, 21.79], [7.026, 10.093, 23.373], [9.689, 4.843, 22.274], [8.321, 8.343, 23.747], [5.402, 3.05, 19.771], [0.63, 8.34, 23.799], [3.682, 6.429, 19.127], [8.333, 7.364, 16.09], [3.449, 1.713, 14.808], [9.432, 2.059, 11.928], [9.43, 1.019, 19.96], [6.964, 8.169, 20.1], [8.277, 6.593, 21.791], [0.305, 6.592, 21.979], [5.878, 4.843, 23.798], [1.552, 10.052, 18.998], [9.938, 7.537, 14.727], [4.442, 4.843, 22.269], [5.877, 1.342, 23.799], [3.024, 3.089, 21.786], [3.069, 1.345, 23.749], [9.34, 4.957, 20.179], [8.275, 3.097, 21.789], [6.764, 8.614, 16.301], [5.557, 10.094, 21.98], [7.424, 7.166, 13.946], [8.57, 1.098, 13.168], [3.609, 0.729, 17.536], [1.842, 2.819, 15.04], [0.028, 3.248, 18.549], [2.587, 7.551, 17.341], [1.173, 4.264, 17.656], [4.949, 6.215, 17.434], [7.013, 4.312, 19.264], [8.179, 3.084, 17.367], [9.504, 4.615, 11.63], [3.794, 9.308, 15.278], [8.568, 1.886, 14.785], [7.998, 10.059, 18.095], [1.109, 1.444, 14.308], [0.985, 7.408, 16.323], [7.791, 1.177, 9.87], [7.808, 8.013, 12.47], [2.617, 10.471, 14.484], [5.606, 9.878, 18.552], [2.636, 5.966, 13.086], [6.948, 1.742, 19.824], [1.028, 9.434, 14.889], [2.51, 3.232, 16.696], [9.357, 2.285, 16.34]]}, "structure_after_r2SCAN": {"cell_angstrom": [10.5, 10.5, 29.0], "elements": "O O O Si O O Si Si O O O O O O Si O O Si Si O O O Si O O Si Si Si Si O O O Si Si O O O O O O O O O Si O Si O O O O O O Si Si Si O Si O Si O Si O O Si O Si Si O O O O O O O Hf O O O Hf O O O Hf O O O O Hf Hf Hf O Hf Hf Hf O Hf Hf O Hf O Hf Hf O O O Hf Hf O O O O O Hf O O O Hf O O O Hf Hf O Hf O Hf Hf O O O O O O O O O Hf O O O O O O O O Ti O V O O Ti O O O O O O O O Ti O Ti Ti O Ti O O O V", "tags": "0010101110110011100001100000111101010111100011001100110001111111000011002121222112111212221121211121112122122111121222122221211111122211222212121111111111111111111111111", "positions_angstrom": [[1.993, 1.491, 8.793], [4.124, 2.274, 7.396], [2.74, 10.011, 12.709], [9.264, 4.665, 5.872], [9.031, 9.536, 10.399], [5.684, 2.677, 5.365], [4.518, 9.665, 9.406], [2.542, 3.303, 11.106], [5.598, -0.008, 10.276], [8.797, 4.752, 7.427], [6.152, 7.736, 11.514], [0.442, 5.925, 9.795], [2.145, 7.383, 7.856], [10.11, 0.345, 8.549], [5.987, 4.338, 10.64], [8.995, 7.045, 11.471], [3.338, 3.524, 9.691], [0.971, 0.713, 7.786], [4.201, 2.12, 5.79], [4.209, 0.537, 5.428], [8.827, 8.846, 5.882], [3.158, 4.442, 12.062], [8.634, 0.033, 9.131], [0.707, 1.694, 6.503], [6.186, 9.282, 5.861], [2.077, 8.446, 6.624], [9.853, 7.606, 6.192], [4.667, 9.713, 6.249], [10.167, 8.795, 13.846], [3.506, 7.163, 11.904], [5.735, 2.708, 10.532], [6.856, 4.66, 9.294], [0.854, 7.152, 8.821], [9.837, 3.224, 10.885], [7.365, 2.613, 7.496], [0.951, 6.188, 12.319], [4.688, 10.034, 7.838], [3.138, 10.092, 10.09], [2.078, 6.734, 14.752], [0.878, 8.41, 9.842], [2.952, 1.825, 11.614], [10.065, 7.369, 7.818], [2.804, 2.816, 5.218], [7.881, 3.848, 8.413], [6.859, 1.018, 12.32], [6.446, 1.268, 10.754], [1.689, 9.894, 7.228], [1.978, 3.761, 7.494], [6.593, 4.496, 12.125], [4.95, 5.572, 10.456], [3.549, 8.567, 5.948], [7.71, 10.076, 7.885], [2.444, 0.327, 11.34], [10.227, 5.972, 11.299], [2.926, 2.761, 8.363], [8.186, 3.61, 5.199], [1.425, 3.113, 6.109], [4.609, 8.058, 9.566], [6.23, 9.775, 16.962], [0.853, 0.264, 11.008], [4.759, 7.114, 10.879], [1.568, 3.921, 13.787], [0.268, 8.723, 12.36], [0.104, 9.34, 10.88], [9.304, 6.249, 5.455], [7.235, 2.443, 5.873], [7.643, 9.903, 6.274], [7.726, 0.898, 5.583], [9.075, 3.273, 9.45], [0.957, 3.265, 10.774], [0.268, 4.088, 5.539], [0.856, 7.983, 5.64], [7.941, 4.682, 23.475], [5.879, 0.561, 16.067], [1.396, 2.929, 23.099], [0.064, 5.721, 16.561], [7.938, 1.182, 23.471], [-0.075, 9.93, 21.714], [9.311, 8.179, 22.0], [3.936, 1.176, 19.898], [9.689, 0.76, 16.809], [-0.077, 2.931, 21.712], [3.156, 10.061, 18.963], [-0.191, 3.252, 15.589], [9.262, 8.26, 19.745], [2.648, 9.937, 21.516], [9.662, 8.217, 16.953], [1.397, 9.93, 23.101], [1.397, 6.428, 23.095], [6.648, 6.43, 23.103], [4.139, 4.733, 19.889], [8.304, 2.927, 19.302], [4.063, 8.182, 21.997], [9.81, 9.837, 18.439], [2.691, 8.182, 23.467], [3.762, 7.276, 15.737], [8.023, 6.681, 19.491], [3.576, 8.133, 19.698], [6.644, 2.929, 23.1], [8.723, 9.598, 13.476], [6.806, 9.984, 19.719], [6.072, 5.002, 13.961], [0.248, 1.181, 23.527], [7.366, 5.277, 15.458], [2.692, 4.679, 23.465], [9.311, 1.18, 22.0], [4.341, 1.826, 16.168], [5.5, 8.184, 23.528], [5.173, 2.929, 21.709], [7.533, 6.265, 17.609], [4.731, 3.168, 17.606], [1.7, 5.073, 18.579], [6.211, 4.591, 17.09], [2.65, 6.432, 21.511], [4.456, 6.096, 14.203], [5.176, 6.432, 21.713], [4.059, 1.179, 22.0], [0.25, 4.683, 23.525], [5.451, 3.622, 15.244], [7.899, 9.93, 21.516], [6.646, 9.93, 23.099], [9.309, 4.68, 22.0], [7.942, 8.18, 23.473], [5.001, 2.885, 19.516], [0.25, 8.177, 23.526], [3.261, 6.278, 18.959], [8.043, 7.187, 15.866], [3.118, 1.595, 14.591], [9.371, 2.031, 11.904], [9.084, 0.894, 19.71], [6.606, 8.009, 19.826], [7.898, 6.43, 21.517], [-0.074, 6.429, 21.706], [5.499, 4.68, 23.524], [1.198, 9.874, 18.68], [9.698, 7.397, 14.528], [4.062, 4.68, 21.995], [5.497, 1.179, 23.526], [2.644, 2.926, 21.512], [2.69, 1.182, 23.475], [8.995, 4.778, 19.89], [7.895, 2.934, 21.515], [6.408, 8.394, 16.088], [5.178, 9.931, 21.707], [7.194, 7.042, 13.804], [8.478, 1.06, 13.138], [3.256, 0.634, 17.26], [1.47, 2.662, 14.791], [-0.481, 3.042, 18.07], [2.284, 7.431, 17.197], [0.803, 4.144, 17.358], [4.601, 6.049, 17.291], [6.611, 4.178, 19.076], [7.712, 2.906, 17.179], [9.464, 4.603, 11.63], [3.565, 9.177, 15.198], [8.303, 1.849, 14.707], [7.627, 9.914, 17.855], [0.764, 1.204, 14.166], [0.703, 7.308, 16.148], [7.779, 1.18, 9.847], [7.689, 7.922, 12.383], [2.378, 10.329, 14.428], [5.216, 9.693, 18.253], [2.597, 5.957, 12.99], [6.563, 1.579, 19.572], [0.81, 9.243, 14.896], [2.152, 3.191, 16.416], [9.108, 2.232, 16.311]]}, "run_times": ["melt and quench of 2 cells with the learned potential PET-MAD, 64 runs (169 atoms): 1,965 to 6,290 s each on 4 vCPUs (AMD EPYC, Intel Xeon).", "r²SCAN relaxation, 128 runs (169 atoms): 113 to 1,026 s each on 16 vCPUs (AMD EPYC, Intel Xeon).", "HSE06 single point, 4 runs (169 atoms): 698 to 1,092 s each on 16 vCPUs (AMD EPYC, Intel Xeon)."]}